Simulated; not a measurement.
{"formula": "Sr6Br7Cl5", "space_group": "Amm2", "property": "band gap", "method": {"name": "HSE06, without phonons or spin–orbit coupling, but for the values that name the coupling", "program": "dft"}, "structure": {"cell": {"a": 13.684, "b": 10.05, "c": 9.439}, "sites": [["Sr", "2a", 0, 0, 0], ["Sr", "2b", 0.5, 0, 0.4885], ["Sr", "4c", 0.1716, 0, 0.4803], ["Sr", "4c", 0.3336, 0, 0.9845], ["Br", "2a", 0, 0, 0.6849], ["Br", "4e", 0.5, 0.1988, 0.9815], ["Br", "8f", 0.1676, 0.1985, 0.9973], ["Cl", "2a", 0, 0, 0.3002], ["Cl", "4c", 0.3336, 0, 0.6792], ["Cl", "4c", 0.3374, 0, 0.2906]], "relaxed_in": "r²SCAN+rVV10", "starting_structure": "a calculated one from the Alexandria database"}, "values": {"band_gap_eV": 5.91, "gap_type": "direct", "valence_top_at": "Γ", "conduction_bottom_at": "Γ", "least_direct_gap_eV": 5.91, "band_gap_with_spin_orbit_eV": 5.86}, "ground_state": {"method": "r²SCAN+rVV10", "program": "dft", "energy_above_hull_meV_per_atom": 99, "band_gap_eV": 5.24, "magnetic_order": "none"}, "notes_on_the_results": {"notes": ["The gap with spin–orbit coupling is HSE06's, less the 0.05 eV that the coupling takes from the gap in r²SCAN on this structure."], "on_the_method": {"known_error": "In our tests on ten ionic halides to which it gave 4 to 6 eV, HSE06 was 1.1 to 2.6 eV narrower than the measured band gap."}}, "run_times": {"this_property": ["HSE06 single point with band energies (18 atoms, 8 k-points, bands at 3 k-points): 31 s on 16 vCPUs (Intel Xeon).", "r²SCAN single point, 2 runs (18 atoms): 18 s (16 k-points) and 36 s (64 k-points) on 4 vCPUs (Intel Xeon).", "r²SCAN single point with band energies (18 atoms, 16 k-points, bands at 44 k-points): 34 s on 16 vCPUs (Intel Xeon).", "r²SCAN single point with band energies (18 atoms, 16 k-points, bands at 5 k-points): 30 s on 4 vCPUs (Intel Xeon).", "r²SCAN+SOC single point with band energies (18 atoms, 16 k-points, with a search for the band edges over many further k-points): 5.8 min on 16 vCPUs (Intel Xeon).", "Together these used 1.9 vCPU-hours.", "Of these, the runs added for a study of the band edges with spin–orbit coupling (methods run: r²SCAN, r²SCAN+SOC) used 1.8 vCPU-hours.", "A calculation may also rest on runs that weren't added for it."]}}